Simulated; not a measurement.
{"material": "amorphous Zr₄₁Ti₂₅La₂₃Sr₁₁ oxide", "family": "amorphous high-κ oxides", "design": {"base": "Zr", "second": "Ti", "second_percent": 25, "third": "Sr", "third_percent": 11, "fourth": "La", "fourth_percent": 23, "nitrogen": 0}, "nominal_atomic_percent": {"La": 8.29, "O": 63.96, "Sr": 3.96, "Ti": 9.01, "Zr": 14.77}, "method": "One cell of this glass, which learned potentials quenched from the melt and DFT then relaxed. One cell's values scatter about the glass's. Springs kept the hot anions from pairing. So fast a quench leaves more disorder than a real glass has, and the composition may really crystallise or unmix. VASP then calculated the cells in r²SCAN+rVV10 at one k-point, without spin. A cell counts as relaxed if no force is over 0.15 eV/Å. A learned potential proposes how the ions follow a strain or a field, and directions in which it slides are pinned. That can leave one cell's modulus a fifth too high. The moduli are Voigt's averages, an upper bound. Neighbours are counted within 1.32 times the cation's usual distance to its three nearest anions, and their means are over the cations. The mean bond length averages each kind of bond's median. The formation energy is from the elements' crystals and molecules, whose runs had their own cutoff and k-meshes, with no correction. The electrons' responses are plain r²SCAN's. The spectrum is of independent electrons on a finer mesh, with the empty bands raised by HSE06's shift. Tauc's line is fitted where α is 30,000 to 200,000 per cm, and no gap is given where it ends well below the cells' lowest transitions. The index is at 633 nm, from ε∞ in a finite field, with that spectrum's dispersion.", "check_against_measurements": {"summary": "Against measurements on dense films and bulk glasses of oxides and oxynitrides, this method's mean error, and its root-mean-square error in a change, were: density 1% low and 5% (45 cases); Young's modulus 18% low and 21% (29 cases); index 1% high and 3% (34 cases); dielectric constant κ 3% low and 37% (76 cases); Tauc gap 13% low and 23% (31 cases, and 1 with no value). Over amorphous materials of all sorts, they were 1% high and 2% for 50 bond lengths, and 1% high and 13% for 53 coordination numbers. No formation energy or thermal conductivity was compared.", "properties": {"density": {"bar": "met", "least_change_taken_as_resolved": "12%"}, "Young's modulus": {"bar": "missed, with an error in a change of 21% (23% among films), against a bar of 11% and 64% for predicting no change", "least_change_taken_as_resolved": "26%"}, "refractive index": {"bar": "missed, with an error in a change of 4.1% among films, against a bar of 3.5% and 19% for predicting no change", "least_change_taken_as_resolved": "7%"}, "dielectric constant κ": {"bar": "missed, with an error in a change of 37% (45% among films), against a bar of 15% and 90% for predicting no change", "least_change_taken_as_resolved": "57%"}, "Tauc gap": {"bar": "missed, with an error in a change of 23%, against a bar of 9% and 39% for predicting no change", "least_change_taken_as_resolved": "26%"}, "mean bond length": {"bar": "missed, with an error in a change of 2.7% among films, against a bar of 2% and 22% for predicting no change", "least_change_taken_as_resolved": "4%"}, "mean coordination number": {"bar": "missed, with an error in a change of 13% (15% among films), against a bar of 10% and 69% for predicting no change", "least_change_taken_as_resolved": "17%"}}}, "known_limit": "In the comparison with measurements, five of nine films with much La or Zr had a calculated κ of 1.6 to 1.8 times the measured one, though two of LaLuO₃ had a third too little. So a rise in κ that comes from adding either may not be real.", "atoms_in_the_cell": {"La": 8, "O": 64, "Sr": 4, "Ti": 9, "Zr": 15}, "density_g_per_cm3": 5.256, "youngs_modulus_gpa": 114.43, "mean_coordination": 6.528, "mean_bond_length_angstrom": 2.26, "formation_energy_ev_per_atom": -3.609, "bulk_modulus_gpa": 100.847, "shear_modulus_gpa": 43.646, "failures": [], "structure_from_the_learned_potential": {"cubic_cell_side_angstrom": 11.084, "positions_angstrom": {"La": [[6.561, 7.902, 5.231], [9.182, 5.644, 7.461], [1.16, 7.483, 9.147], [8.205, 0.602, 10.893], [0.5, 2.951, 1.515], [0.453, 8.269, 5.415], [7.283, 1.221, 4.529], [3.612, 2.055, 3.525]], "O": [[1.718, 9.792, 4.079], [7.828, 3.668, 3.521], [5.626, 3.054, 4.764], [5.347, 6.101, 8.055], [9.174, 10.933, 3.879], [5.688, 9.424, 8.758], [5.816, 7.699, 0.011], [9.499, 8.156, 3.979], [9.13, 3.164, 0.88], [2.817, 3.461, 0.804], [8.699, 7.14, 1.281], [0.082, 4.053, 7.194], [6.935, 8.925, 2.723], [9.831, 1.515, 8.793], [7.283, 4.986, 0.991], [2.625, 3.649, 6.089], [1.201, 1.495, 7.557], [8.095, 8.589, 9.754], [10.604, 10.346, 6.994], [6.808, 2.476, 9.806], [2.516, 2.927, 9.145], [7.781, 5.566, 5.562], [5.445, 3.143, 1.683], [8.922, 1.942, 5.997], [10.766, 6.039, 5.541], [7.818, 11.03, 8.534], [7.406, 3.904, 7.532], [0.626, 1.319, 10.492], [10.464, 7.775, 7.587], [1.352, 1.466, 2.897], [0.537, 8.259, 0.668], [4.011, 0.475, 8.398], [2.372, 6.289, 0.189], [7.53, 5.784, 9.616], [4.537, 4.686, 10.505], [6.331, 1.261, 6.825], [3.744, 0.539, 1.596], [4.553, 6.361, 1.744], [9.501, 4.031, 9.309], [10.218, 9.797, 9.617], [4.338, 8.231, 4.08], [3.626, 8.959, 1.18], [2.336, 6.149, 5.556], [10.24, 6.635, 10.113], [4.961, 5.773, 5.328], [1.657, 6.933, 3.004], [3.128, 0.85, 5.579], [0.767, 4.294, 10.436], [3.499, 4.493, 3.12], [7.446, 1.391, 2.024], [0.308, 3.761, 4.203], [6.1, 10.894, 0.301], [7.619, 9.959, 6.191], [9.388, 9.97, 1.28], [10.757, 5.378, 1.526], [5.044, 11.006, 3.809], [6.602, 6.13, 3.443], [7.671, 7.69, 7.389], [2.471, 5.593, 8.52], [1.893, 9.817, 9.27], [4.989, 9.62, 6.421], [4.616, 3.541, 7.792], [2.506, 8.981, 6.668], [3.67, 7.9, 9.521]], "Sr": [[9.454, 5.597, 3.631], [1.538, 10.445, 1.613], [4.489, 1.606, 10.642], [0.05, 1.09, 5.178]], "Ti": [[4.269, 4.452, 1.372], [7.454, 3.179, 1.827], [0.904, 4.636, 5.61], [8.786, 9.478, 2.981], [3.95, 7.511, 0.216], [2.592, 4.451, 10.079], [0.976, 6.647, 1.382], [6.359, 10.636, 7.349], [6.48, 4.65, 4.688]], "Zr": [[5.155, 10.253, 1.864], [0.439, 0.042, 8.837], [3.492, 9.953, 4.978], [3.78, 5.218, 6.963], [3.199, 2.006, 7.267], [9.594, 8.399, 11.043], [3.492, 6.402, 3.85], [9.142, 5.088, 10.967], [8.116, 2.032, 7.764], [6.167, 4.268, 9.047], [3.681, 9.57, 8.246], [9.047, 9.307, 7.839], [0.201, 2.995, 8.941], [6.429, 7.556, 9.064], [6.748, 6.878, 1.646]]}}, "structure_relaxed_by_dft": {"cubic_cell_side_angstrom": 11.062, "positions_angstrom": {"La": [[6.583, 7.906, 5.24], [9.175, 5.632, 7.368], [1.132, 7.537, 9.158], [8.217, 0.637, 10.915], [0.473, 2.893, 1.531], [0.455, 8.231, 5.405], [7.283, 1.222, 4.543], [3.585, 2.054, 3.522]], "O": [[1.711, 9.766, 4.076], [7.806, 3.652, 3.532], [5.588, 3.046, 4.749], [5.311, 6.116, 8.028], [9.098, 10.875, 3.827], [5.704, 9.387, 8.752], [5.822, 7.616, 0.018], [9.359, 8.165, 4.14], [9.1, 3.01, 0.794], [2.742, 3.476, 0.789], [8.719, 7.458, 1.59], [0.092, 4.004, 7.112], [6.863, 8.957, 2.763], [9.854, 1.439, 8.815], [7.579, 5.097, 1.094], [2.617, 3.641, 6.045], [1.21, 1.455, 7.537], [8.081, 8.587, 9.779], [10.604, 10.287, 6.972], [6.795, 2.508, 9.77], [2.48, 2.934, 9.114], [7.758, 5.621, 5.525], [5.493, 3.257, 1.598], [8.946, 1.932, 6.021], [10.735, 5.995, 5.466], [7.83, 11.021, 8.543], [7.317, 3.9, 7.423], [0.674, 1.253, 10.503], [10.453, 7.712, 7.558], [1.326, 1.413, 2.897], [0.535, 8.23, 0.676], [4.054, 0.492, 8.367], [2.341, 6.264, 0.194], [7.524, 5.72, 9.603], [4.465, 4.693, 10.453], [6.354, 1.295, 6.843], [3.743, 0.583, 1.587], [4.536, 6.35, 1.741], [9.403, 3.892, 9.117], [10.303, 9.653, 9.572], [4.33, 8.226, 4.074], [3.652, 8.954, 1.17], [2.322, 6.138, 5.531], [10.173, 6.61, 10.141], [4.929, 5.758, 5.325], [1.639, 6.894, 2.998], [3.1, 0.856, 5.556], [0.631, 4.269, 10.373], [3.483, 4.475, 3.105], [7.355, 1.415, 2.062], [0.311, 3.725, 4.123], [6.098, 10.886, 0.305], [7.613, 9.954, 6.21], [9.432, 10.054, 1.259], [10.699, 5.333, 1.5], [5.022, 11.016, 3.825], [6.527, 6.089, 3.428], [7.692, 7.663, 7.399], [2.393, 5.596, 8.517], [1.964, 9.816, 9.329], [4.995, 9.608, 6.422], [4.568, 3.548, 7.762], [2.498, 8.963, 6.679], [3.673, 7.875, 9.509]], "Sr": [[9.382, 5.624, 3.566], [1.538, 10.425, 1.553], [4.474, 1.619, 10.602], [0.063, 1.028, 5.155]], "Ti": [[4.215, 4.473, 1.349], [7.454, 3.189, 1.824], [0.896, 4.604, 5.532], [8.748, 9.394, 2.941], [3.945, 7.493, 0.215], [2.519, 4.456, 10.062], [0.943, 6.607, 1.383], [6.365, 10.646, 7.37], [6.441, 4.642, 4.711]], "Zr": [[5.152, 10.264, 1.881], [0.475, 0.019, 8.85], [3.485, 9.931, 4.981], [3.722, 5.24, 6.958], [3.198, 2.009, 7.236], [9.566, 8.405, 0.014], [3.499, 6.393, 3.83], [9.225, 4.94, 10.818], [8.136, 2.063, 7.784], [6.133, 4.264, 8.97], [3.706, 9.552, 8.238], [9.047, 9.281, 7.829], [0.209, 2.948, 8.85], [6.442, 7.52, 9.061], [6.78, 6.904, 1.679]]}}, "run_times": ["melt and quench on the learned potential PET-MAD-S 1.6 (with VASP's single points, to correct its pressure), 6 runs (97 to 100 atoms): 6,335 to 6,514 s each on 4 vCPUs (AMD EPYC).", "r²SCAN+rVV10 relaxation in VASP, 6 runs (97 to 100 atoms): 457 to 3,702 s each on 16 vCPUs (AMD EPYC).", "r²SCAN response to a field in VASP, 4 runs (97 to 100 atoms): 2,129 to 4,758 s each on 16 vCPUs (AMD EPYC, Intel Xeon).", "r²SCAN+rVV10 force constants in VASP, 4 runs (97 to 100 atoms): 808 to 1,396 s each on 16 vCPUs (AMD EPYC).", "r²SCAN+rVV10 elastic constants in VASP, 6 runs (97 to 100 atoms): 1,200 to 2,255 s each on 16 vCPUs (AMD EPYC, Intel Xeon).", "HSE06 levels in VASP, 4 runs (97 to 100 atoms): 347 to 613 s each on 16 vCPUs (AMD EPYC, Intel Xeon).", "r²SCAN optical spectrum in VASP, 4 runs (97 to 100 atoms): 896 to 1,218 s each on 16 vCPUs (AMD EPYC, Intel Xeon)."]}